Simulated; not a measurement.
{"formula": "UB4", "space_group": "P4/mbm", "property": "relaxed structure and ground state", "method": {"name": "optB86b-vdW", "program": "VASP 6.6.1", "in_general": "The crystal is relaxed with density functional theory in VASP, a plane-wave PAW code, using optB86b-vdW, a nonlocal van der Waals functional, with spin. DFT starts from a learned potential's guess (PET-MAD or PET-OMat) where that lies near the starting structure, and from the starting structure too where the guess goes far. A few collinear magnetic orders are tried wherever a moment survives, and the relaxation keeps the starting symmetry unless such an order lowers it. All this is at 0 K, for perfectly ordered crystals, without zero-point energy, spin–orbit coupling or a Hubbard U. VASP gives the energies, forces and stresses, and our own optimiser moves the atoms and the cell, with the stress corrected for the finite cutoff.", "caveats": ["Spin–orbit coupling, which is left out, splits the 5f bands of uranium, and DFT can miss strong correlation in them, so the real states at the Fermi level may be quite different."]}, "notes": ["Uranium has no stable isotope, so this crystal is radioactive."], "values": {"volume_Å3_per_atom": 9.71, "density_g_per_cm3": 9.62, "formation_energy_eV_per_atom": -0.506, "band_gap_eV": 0.0, "magnetic_order": "none"}, "structure": {"cell": {"a": 7.016, "c": 3.943}, "sites": [["U", "4g", 0.1899, 0.6899, 0], ["B", "4e", 0, 0, 0.1998], ["B", "4h", 0.4131, 0.9131, 0.5], ["B", "8j", 0.0386, 0.1794, 0.5]], "relaxed_in": "optB86b-vdW", "starting_structure": "a measured one from the Crystallography Open Database", "before_relaxation": {"space_group": "P4/mbm", "cell": {"a": 7.08, "c": 3.978}, "sites": [["U", "4g", 0.19, 0.69, 0], ["B", "4e", 0, 0, 0.213], ["B", "4h", 0.414, 0.914, 0.5], ["B", "8j", 0.042, 0.174, 0.5]]}}, "measured": ["Measured at an unlisted temperature: a = 7.080 Å and c = 3.978 Å (Blum and Bertaut, Acta Crystallographica, 1954; COD 1008113). The relaxed volume is 2.7% smaller. In the measured cell, the relaxed fractional coordinates put every atom within 0.06 Å of its measured place."], "notes_on_the_results": {"notes": ["Relaxed UB₄: space group P4/mbm, 20 atoms in the primitive cell, 9.71 Å³ per atom, 9.62 g/cm³", "Neighbours: U has 18 B at 2.67 to 2.97 Å and 5 U (4 at 3.61 and 1 at 3.77 Å). B1 has 5 B (1 at 1.58 and 4 at 1.75 Å) and 4 U at 2.67 Å. B2 has 3 B (2 at 1.67 and 1 at 1.72 Å) and 6 U (4 at 2.86 and 2 at 2.97 Å). B3 has 5 B (1 at 1.67, 2 at 1.75 and 2 at 1.82 Å) and 4 U (2 at 2.70 and 2 at 2.74 Å).", "Formation energy: −0.506 eV per atom, from α-U (space group Cmcm) and α-rhombohedral B (space group R-3m).", "Magnetism: no moments survive from a start with parallel spins.", "Band gap (optB86b-vdW): none, so it is a metal. The density of states at the Fermi level, averaged over about 0.1 eV, is 0.71 per eV per atom. Spin–orbit coupling, which is left out, splits the 5f bands of uranium, and DFT can miss strong correlation in them, so the real states at the Fermi level may be quite different."]}, "run_times": {"this_calculation": ["VASP, optB86b-vdW single point, 2 runs (20 atoms): 65 s (224 k-points) and 78 s (24 k-points, spin-polarised, light settings) on 32 vCPUs.", "The learned potential PET-OMat, finite-difference Hessian to precondition DFT's relaxation (20 atoms): 12 s on 4 vCPUs (Intel Xeon).", "VASP, optB86b-vdW relaxation (20 atoms, 90 k-points, 3 steps): 89 s on 32 vCPUs (Intel Xeon).", "VASP, optB86b-vdW single point with band energies (20 atoms, 216 k-points, bands at 74 k-points): 89 s on 32 vCPUs (Intel Xeon).", "Together these used 2.9 vCPU-hours."]}}